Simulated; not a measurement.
{"formula": "AgSn4", "space_group": "P4/nbm", "property": "Mössbauer parameters", "of": {"nucleus": "119Sn"}, "method": {"name": "r²SCAN", "program": "dft", "known_error": "In our tests its isomer shifts missed 27 measured ones by 0.12 mm/s on average, and its splittings were typically a quarter off, and too large for tin(II)."}, "notes": ["The parameters are for atoms at rest. Velocities are for the γ ray of 23.87 keV. The splitting has the sign of eQVzz, for the excited level's tabulated quadrupole moment Q of −132 mb (Stone, IAEA, INDC(NDS)-0833, 2021).", "The isomer shift is against CaSnO₃ or SnO₂, from the density at the nucleus by a straight line that is fitted to the measured shifts of 27 sites. How well it ranks similar crystals hasn't been tested.", "Spin–orbit coupling is left out, which can move the gradients at and beside Sn. In our tests it moved some heavy elements' by next to nothing, and Bi's in Bi₂Se₃ by over half.", "The remaining notes are on the crystal's structure and ground state.", "r²SCAN puts grey tin, the reference for Sn, about 0.1 eV per atom too far below white tin, the metal (against the real difference in Mehl et al., arXiv:2010.07168). So a metal's formation energy can be about 0.1 eV too high for each Sn atom, as our fit to measured intermetallics also finds, with a wide scatter. That changes its energy above the hull only where elemental Sn is a competing phase."], "values": {"sites": {"Sn": {"isomer_shift_mm_per_s": 2.72, "quadrupole_splitting_mm_per_s": -0.51, "Vzz_1e21_V_per_m2": 6.13, "asymmetry": 0.08, "Vzz_axis": "at 63° to its shortest bond (to Ag)"}}}, "structure": {"origin_choice": 2, "cell": {"a": 6.476, "c": 6.175}, "sites": [["Ag", "2a", 0.25, 0.25, 0], ["Sn", "8m", 0.0679, 0.9321, 0.2766]], "relaxed_in": "r²SCAN", "starting_structure": "a calculated one, made by putting other elements into a structure from the Materials Project or the Crystallography Open Database and relaxing it with the learned potential PET-OMat"}, "ground_state": {"method": "r²SCAN", "program": "dft", "energy_above_hull_meV_per_atom": 151, "magnetic_order": "none"}, "notes_on_the_results": {"notes": ["By Löwdin's projections, Sn's valence shell holds 1.67 s and 2.44 p electrons, of which the p orbital along the axis of Vzz holds 0.76 electrons, and the two across it 0.84 each on average. These counts move charge from anions to cations, so they compare only between sites with like neighbours, and to about 0.03 electron. In our tests an imbalance of under 0.2 electron followed the gradient poorly. In a few test crystals an s electron was worth about +3.6 mm/s of shift, and a p electron −0.4."]}, "run_times": {"this_property": ["r²SCAN single point with electric field gradients (10 atoms, 1,458 k-points): 16 s on 16 vCPUs (AMD EPYC).", "r²SCAN single point with electric field gradients (10 atoms, 686 k-points): 26 s on 4 vCPUs (AMD EPYC).", "r²SCAN single point (10 atoms, 360 k-points): 26 s on 4 vCPUs (AMD EPYC).", "Together these used 7.7 vCPU-minutes."]}}